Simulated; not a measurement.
{"formula": "BaN", "space_group": "P-1", "property": "plasma frequency and Fermi velocity", "method": {"name": "r²SCAN+rVV10", "program": "The DFT code and BoltzTraP2 26.3.1", "known_error": "In our tests on 28 metals, its plasma frequencies missed the measured ones by 13% in the median and were mostly too high, most of all in the magnets Fe and FeSn, at 1.7 and 2.6 times the measured."}, "notes": ["BoltzTraP2 interpolated the bands from 1262 irreducible k-points. The sums over the Fermi surface are at 300 K, without spin–orbit coupling. The plasma frequency is Drude's, unscreened. All electrons are taken to have one mean free path λ, which isn't calculated. Correlations that make electrons heavier are left out.", "These are the figures of the magnetic order that is given, and can change much with that order."], "caution": "The crystal's structure or ground state is in some doubt; see the notes after the results.", "structure": {"cell": {"a": 4.021, "b": 4.387, "c": 7.609, "alpha": 79.62, "beta": 75.57, "gamma": 64.65}, "sites": [["Ba", "2i", 0.2146, 0.2503, 0.2951], ["N", "2i", 0.4473, 0.6484, 0.4548]], "relaxed_in": "r²SCAN+rVV10", "starting_structure": "a calculated one from the Alexandria database"}, "values": {"plasma_frequency_eV": 2.55, "rms_fermi_velocity_1e5_m_per_s": 3.71, "resistivity_times_mean_free_path_1e-16_ohm_m2": 29.5, "lowest_plasma_frequency_eV": 0.84, "highest_plasma_frequency_eV": 3.91, "resistivity_times_mean_free_path_along_best_axis_1e-16_ohm_m2": 13.0, "resistivity_times_mean_free_path_along_worst_axis_1e-16_ohm_m2": 201}, "ground_state": {"method": "r²SCAN+rVV10", "program": "dft", "energy_above_hull_meV_per_atom": 49, "magnetic_order": "antiferromagnetic"}, "notes_on_the_results": {"notes": ["The plasma frequency is 3.91 eV at 5° from the normal to the ac plane, 1.89 at 4° from a and 0.84 at 3° from the normal to the ab plane, with a root mean square of 2.55. On their own k-mesh, these sums have 0.53 states per eV and atom at the Fermi level.", "The resistivity times λ is 13.0 × 10⁻¹⁶ Ω m² at 4° from the normal to the ac plane, 50.3 at 3° from a and 201 at 3° from the normal to the ab plane, with a harmonic mean of 29.5.", "The remaining notes are on the crystal's structure and ground state.", "The crystal's relaxation began in space group C2/m with 4 atoms in the primitive cell, and didn't keep that symmetry.", "Another structure of this formula, one built by analogy with a form of SrN, in space group C2/m, lies 26 meV per atom below the crystal.", "Each spin is spread over several atoms or lies between them. The spin density's absolute value adds up to 0.32 μB per formula unit, and the moments within atomic spheres, without their signs, to 0.01. The state that counts as parallel spins has a net moment of 0.19 μB per formula unit, though part of that state's own spin density is opposed, so that its absolute value adds up to 0.42. DFT often gives a metal weak moments that the real one lacks, so this one's may not be real."]}, "run_times": {"this_property": ["r²SCAN+rVV10 single point with band energies, 5 runs (8 atoms, 1,000 k-points, spin-polarised): from 42 s (bands at 320 k-points) to 3.7 min (bands at 450 k-points) on 16 vCPUs (Intel Xeon), summing to 11 min.", "BoltzTraP2, band interpolation and Boltzmann transport, 3 runs (8 atoms, 10 bands): from 5 s (166 irreducible k-points) to 12 s (1,262 irreducible k-points) on 16 vCPUs (AMD EPYC), summing to 23 s.", "Together these used 3.0 vCPU-hours."]}}